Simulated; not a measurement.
{"formula": "NaCrV2O7", "space_group": "C2", "property": "effective masses", "method": {"name": "r²SCAN+U without spin–orbit coupling or phonons, as the bare bands' conductivity masses, averaged over each edge's carriers at 300 K", "program": "The DFT code and BoltzTraP2 26.3.1"}, "notes": ["A carrier's mass is the harmonic mean over directions.", "The distance to the next band is the least at one k-point, among the states within 0.1 eV of the edge.", "The moments are held in their order, which a real crystal may have lost at 300 K. Another order, even of nearly the same energy, can halve or double a heavy mass.", "These masses can depend strongly on the U, and with the same U two codes differed by a quarter in one of our tests. Real carriers in such a crystal may hop as small polarons, which are left out.", "The remaining notes are on the crystal's structure and ground state.", "In our tests on oxides, the gap in r²SCAN with a U missed measured ones by 0.5 eV on average, and was about as often too wide as too narrow.", "r²SCAN+U can choose the wrong magnetic order, or give one to a crystal that really has none."], "caution": "Some of these results are doubtful; see the notes after them.", "values": {"electron_mass_mₑ": 6.0, "electron_masses_by_direction_mₑ": {"at 16° from a": 4.3, "at 16° from the normal to the ab plane": 5.0, "along b": 14}, "electron_density_of_states_mass_mₑ": 7.9, "effective_density_of_conduction_states_at_300_K_per_cm3": 5.6e+20, "distance_to_the_next_conduction_band_of_its_spin_eV": 0.06, "hole_mass_mₑ": 6.2, "hole_masses_by_direction_mₑ": {"at 3° from c": 2.5, "at 3° from the normal to the bc plane": 20, "along b": 29}, "hole_density_of_states_mass_mₑ": 6.0, "effective_density_of_valence_states_at_300_K_per_cm3": 3.7e+20, "distance_to_the_next_valence_band_of_its_spin_eV": 0.11}, "structure": {"cell": {"a": 7.135, "b": 8.259, "c": 4.753, "beta": 102.84}, "sites": [["Na", "2a", 0, 0, 0], ["Cr", "2a", 0, 0.6129, 0], ["V", "4c", 0.2092, 0.2652, 0.4181], ["O", "2b", 0, 0.1736, 0.5], ["O", "4c", 0.1225, 0.785, 0.2695], ["O", "4c", 0.1469, 0.4445, 0.2569], ["O", "4c", 0.2177, 0.6349, 0.811]], "relaxed_in": "r²SCAN+U (U = 1 eV on Cr and 1 eV on V)", "starting_structure": "a calculated one from the Open Quantum Materials Database"}, "ground_state": {"method": "r²SCAN+U", "program": "dft", "energy_above_hull_meV_per_atom": 10, "magnetic_order": "antiferromagnetic"}, "notes_on_the_results": {"notes": ["The magnetic cell is twice as large as the crystal's primitive cell. That folds the bands, so the next band can be the same one, brought from another wavevector."], "on_the_method": {"known_error": "We have no test on magnets or on bands as narrow as its electrons' and holes', whose masses depend strongly on the functional and the U, and whose real carriers often hop as small polarons."}}, "run_times": {"this_property": ["r²SCAN+U single point with band energies, 4 runs (22 atoms, 144 k-points, spin-polarised): from 22 s (bands at 70 k-points) to 2.6 min (bands at 275 k-points) on 16 vCPUs, summing to 6.0 min.", "BoltzTraP2, band interpolation and Boltzmann transport (22 atoms, 14 bands, 317 irreducible k-points): 5 s on 4 vCPUs (AMD EPYC).", "Together these used 97 vCPU-minutes."]}}